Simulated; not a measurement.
{"formula": "Pt5Ga", "space_group": "C2/m", "property": "relaxed structure and formation energy", "method": {"name": "r²SCAN", "program": "our DFT code", "known_error": "On alloys and other crystals with few anions or none in our tests, it missed measured formation enthalpies by 0.05 eV per atom and volumes by 1.5% on average. Its competing phases and elements may have used any of our builds. Put on one zero, their energies agreed within 0.13 meV per atom in nine of ten, but about one magnetic run in fifty ended in another state."}, "notes": ["A learned potential took the relaxation's first steps, and DFT finished it. No distortion of lower symmetry was looked for, except any that an order of spins or orbitals brings, so the crystal may be unstable against one.", "The values with spin–orbit coupling rest on a further run, with no atom moved. All the others leave it out. In our tests on six compounds, our DFT code and VASP differed by 0.01 eV per atom on average in the coupling's effect on the formation energy.", "The hull is built from a list of measured and predicted phases of these elements, in the same method. Most of those were relaxed by a learned potential and then loosely by DFT, which in a few left the potential's cell as it was.", "In our tests the cohesive energies of 22 transition metals missed by 0.4 eV per atom on average, and a compound carries its elements' errors in proportion.", "The states at the Fermi level are averaged over about 0.1 eV.", "A label such as Pt1 counts that element's sites, in the structure's order.", "The formation energy is relative to fcc Pt and α-Ga."], "structure": {"cell": {"a": 8.694, "b": 3.972, "c": 5.528, "beta": 108.34}, "sites": [["Pt", "2a", 0, 0, 0], ["Pt", "4i", 0.3264, 0, 0.6699], ["Pt", "4i", 0.3425, 0, 0.1786], ["Ga", "2c", 0, 0, 0.5]], "relaxed_in": "r²SCAN", "before_relaxation": {"source": "a calculated one from the Alexandria database", "space_group": "C2/m", "cell": {"a": 8.805, "b": 3.971, "c": 5.609, "beta": 108.48}, "sites": [["Pt", "2a", 0, 0, 0], ["Pt", "4i", 0.3282, 0, 0.6703], ["Pt", "4i", 0.3414, 0, 0.1778], ["Ga", "2c", 0, 0, 0.5]]}}, "values": {"formation_energy_eV_per_atom": -0.267, "energy_above_hull_meV_per_atom": 52, "cohesive_energy_eV_per_atom": 5.47, "band_gap_eV": 0.0, "states_at_fermi_level_per_eV_per_atom": 0.89, "unenhanced_sommerfeld_coefficient_mJ_per_K2_per_mol_of_atoms": 2.1, "density_g_per_cm3": 19.16, "volume_Å3_per_atom": 15.1, "magnetic_order": "none", "formation_energy_with_spin_orbit_eV_per_atom": -0.247, "band_gap_with_spin_orbit_eV": 0.0, "states_at_fermi_level_with_spin_orbit_per_eV_per_atom": 0.87, "dimensions_of_bonding": 3, "is_polar": false, "nearest_neighbours_Å": {"Pt–Ga": 2.69}, "neighbours": {"Pt1": "2 Ga at 2.76 Å and 10 Pt (4 at 2.76, 4 at 2.80 and 2 at 2.83 Å) [cuboctahedron]", "Pt2": "3 Ga (1 at 2.69 and 2 at 2.83 Å) and 9 Pt at 2.73 to 2.80 Å [cuboctahedron]", "Pt3": "2 Ga at 2.73 Å and 10 Pt at 2.73 to 2.90 Å [cuboctahedron]", "Ga": "12 Pt at 2.69 to 2.83 Å [cuboctahedron]"}, "shortest_distances_of_other_pairs_Å": {"Ga–Ga": 3.97}, "lowest_mixture_of_other_formulas": [{"formula": "Pt3Ga", "space_group": "P4/mbm", "share_of_atoms": 0.667, "formation_energy_eV_per_atom": -0.48, "structure_is_from": "the Materials Project"}, {"formula": "Pt", "share_of_atoms": 0.333}], "energy_above_that_mixture_meV_per_atom": 52}, "notes_on_the_results": {"notes": ["Another structure of this formula, one from Alexandria in space group Cmmm, lies 31 meV per atom below the crystal. That structure has a formation energy of −0.298 eV per atom and 15.1 Å³ per atom, and is listed with 6 atoms in its primitive cell. On its own mesh of k-points, that structure's gap is zero in r²SCAN.", "No lower state came from starting with parallel or opposed spins."]}, "run_times": {"relaxation_and_ground_state": ["The learned potential PET-MAD, first guess at the structure, which DFT may not use (6 atoms): 14 s on 4 vCPUs (Intel Xeon).", "Our DFT code, r²SCAN single point, 11 runs (6 atoms): from 13 s (405 k-points, light settings) to 39 s (405 k-points, spin-polarised, light settings) on 4 vCPUs (Intel Xeon), summing to 4.2 min.", "Our DFT code, r²SCAN relaxation, 2 runs (6 atoms): 13 s (972 k-points, 5 steps) and 15 s (480 k-points, 7 steps) on 16 vCPUs (Intel Xeon).", "Our DFT code, r²SCAN single point with band energies (6 atoms, 480 k-points, bands at 614 k-points): 32 s on 16 vCPUs (AMD EPYC).", "Our DFT code, r²SCAN single point with density of states (6 atoms, 240 k-points, 1,920-point k-mesh for the density of states): 8 s on 16 vCPUs (Intel Xeon).", "Our DFT code, r²SCAN+SOC single point with density of states (6 atoms, 240 k-points, 1,920-point k-mesh for the density of states): 14 s on 16 vCPUs (AMD EPYC).", "Together these used 40 vCPU-minutes."]}}